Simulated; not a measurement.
{"formula": "Sr2Pt6Ge3", "space_group": "P-62m", "property": "plasma frequency and Fermi velocity", "method": {"name": "r²SCAN", "program": "The DFT code and BoltzTraP2 26.3.1", "known_error": "In our tests on 28 metals, its plasma frequencies missed the measured ones by 13% in the median and were mostly too high, most of all in the magnets Fe and FeSn, at 1.7 and 2.6 times the measured."}, "notes": ["BoltzTraP2 interpolated the bands from 3534 irreducible k-points. The sums over the Fermi surface are at 300 K, without spin–orbit coupling. The plasma frequency is Drude's, unscreened. All electrons are taken to have one mean free path λ, which isn't calculated. Correlations that make electrons heavier are left out."], "structure": {"cell": {"a": 7.548, "c": 4.298}, "sites": [["Sr", "2c", "1/3", "2/3", 0], ["Pt", "3f", 0.2087, 0, 0], ["Pt", "3g", 0.6971, 0, 0.5], ["Ge", "3g", 0.3693, 0, 0.5]], "relaxed_in": "r²SCAN", "starting_structure": "a calculated one from the Alexandria database"}, "values": {"plasma_frequency_eV": 3.3, "rms_fermi_velocity_1e5_m_per_s": 4.35, "resistivity_times_mean_free_path_1e-16_ohm_m2": 21.2, "lowest_plasma_frequency_eV": 2.99, "highest_plasma_frequency_eV": 3.84, "resistivity_times_mean_free_path_along_best_axis_1e-16_ohm_m2": 15.6, "resistivity_times_mean_free_path_along_worst_axis_1e-16_ohm_m2": 25.9}, "ground_state": {"method": "r²SCAN", "program": "dft", "energy_above_hull_meV_per_atom": 84, "magnetic_order": "none"}, "notes_on_the_results": {"notes": ["The plasma frequency is 2.99 eV in the ab plane and 3.84 along c, with a root mean square of 3.30. On their own k-mesh, these sums have 0.42 states per eV and atom at the Fermi level.", "The resistivity times λ is 25.9 × 10⁻¹⁶ Ω m² in the ab plane and 15.6 along c, with a harmonic mean of 21.2."]}, "run_times": {"this_property": ["r²SCAN single point with band energies (11 atoms, 243 k-points, bands at 42 k-points): 45 s on 4 vCPUs (Intel Xeon).", "r²SCAN single point with band energies, 13 runs (11 atoms, 243 k-points): from 15 s (bands at 96 k-points) to 1.7 min (bands at 671 k-points) on 16 vCPUs, summing to 12 min.", "BoltzTraP2, band interpolation and Boltzmann transport, 5 runs (11 atoms): from 3 s (5 bands, 96 irreducible k-points) to 15 s (5 bands, 1,342 irreducible k-points) on 4 vCPUs (AMD EPYC), summing to 32 s.", "BoltzTraP2, band interpolation and Boltzmann transport (11 atoms, 5 bands, 3,534 irreducible k-points): 83 s on 32 vCPUs (Intel Xeon).", "Together these used 4.1 vCPU-hours."]}}